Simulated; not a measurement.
{"formula": "Ca2Pd6Sn", "space_group": "C2/m", "property": "orbital make-up of the electronic states", "method": {"name": "r²SCAN, with Löwdin's projections of the states", "program": "our DFT code", "known_error": "In our tests on 61 crystals, our DFT code and VASP agreed within 0.05 eV on a centre and 1 point on a share nine times in ten, but another choice of orbitals often changes a share by 10 to 60% of itself, and typically moves a centre by 0.1 eV, or by 0.3 for an early metal's d and 0.7 for a metal's p."}, "notes": ["Our DFT code projects the states on free atoms' orbitals, made orthogonal by Löwdin's method, and our own script averages over energy, so counts and shares are approximate.", "A shell's centre is the mean energy of the middle 80% of its filled states, over all its element's atoms, and its marks are the means around their 10% and 90% points. Its count includes its share of the bonds, so a formally empty shell has one too.", "Energies are from the Fermi level, and states are counted down to −12 eV, or −17 for Sn 5s and Sn 5p. A shell may have gaps between its marks, so its centre is a mean and needn't be a level. Weight in a distant band can pull a mark far out, and the centre too.", "Densities of states are of both spins, and are converged to about 5%, except beside narrow peaks and in dips. Those at the Fermi level are averaged over about 0.1 eV, so beside a steep edge they take in its tail.", "The rest of the states lies in shells that aren't named, such as most elements' outer s, or in no orbital, as between the atoms. Most metals' empty p shells aren't projected on, so their neighbours' counts and shares take in part of that weight.", "The empty d shell of Ca is projected on for the shares, and not for the counts.", "The d shell of Ca is wide enough to take in part of the neighbours' states, so its weight at the Fermi level can be too high.", "These states are calculated without spin–orbit coupling, which would split Sn 5p."], "structure": {"cell": {"a": 9.824, "b": 5.687, "c": 6.342, "beta": 104.24}, "sites": [["Ca", "4i", 0.358, 0, 0.1623], ["Pd", "4i", 0.1182, 0, 0.6782], ["Pd", "8j", 0.1382, 0.2613, 0.322], ["Sn", "2a", 0, 0, 0]], "relaxed_in": "r²SCAN", "starting_structure": "a calculated one from the Alexandria database"}, "values": {"filled_shells": {"Pd 4d": {"electrons_per_atom": 9.5, "centre_eV": -2.75, "lower_mark_eV": -4.3, "upper_mark_eV": -1.2}, "Sn 5s": {"electrons_per_atom": 1.4, "centre_eV": -8.18, "lower_mark_eV": -9.0, "upper_mark_eV": -2.2}, "Sn 5p": {"electrons_per_atom": 2.8, "centre_eV": -3.65, "lower_mark_eV": -5.2, "upper_mark_eV": -1.0}}, "states_at_the_fermi_level_per_eV_per_atom": 0.28, "mean_states_per_eV_per_atom_in_ranges_from_the_fermi_level": {"−1.5 to 0 eV": 0.79, "−0.3 to 0 eV": 0.25, "0 to 0.3 eV": 0.33, "0 to 1.5 eV": 0.4}, "shares_at_the_fermi_level_percent": {"Pd 4d": 40, "Sn 5p": 14, "Ca 3d": 11, "Sn 5s": 2, "the rest": 33}, "states_at_the_fermi_level_per_eV_per_atom_of_its_element": {"Ca 3d": 0.14, "Pd 4d": 0.17, "Sn 5s": 0.043, "Sn 5p": 0.35}}, "ground_state": {"method": "r²SCAN", "program": "our DFT code", "energy_above_hull_meV_per_atom": 38, "magnetic_order": "none"}, "notes_on_the_results": {"notes": ["Within 1.5 eV of the Fermi level the density of states, per eV and atom and averaged over about 0.1 eV, is highest (1.53) at the lower end of that range. Within 1.5 eV of the Fermi level it is lowest (0.24) at +1.05 eV."]}, "run_times": {"this_property": ["Our DFT code, r²SCAN single point with density of states, 2 runs (9 atoms, 294 k-points, 2,156-point k-mesh for the density of states): 40 to 48 s each on 16 vCPUs (AMD EPYC).", "Of these, the runs added for the analysis of the shells (methods run: r²SCAN) used 13 vCPU-minutes.", "Of these, the runs added for the analysis of the Fermi level (methods run: r²SCAN) used 11 vCPU-minutes.", "A calculation may also rest on runs that weren't added for it."]}}